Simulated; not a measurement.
{"formula": "TaPd12In3", "space_group": "P4/mmm", "property": "Bader charges", "method": {"name": "r²SCAN, with Bader's analysis of the density", "program": "our DFT code", "known_error": "In our tests on over 100 crystals, our DFT code's and VASP's mean charges of an element differed by 0.01 e in the median, and by about 0.3 e at most, in perchlorates, where our DFT code's match a calculation with all the electrons."}, "notes": ["Sites are numbered by element in the order of the structure's list, and are given only where an element's atoms differ by 0.05 e or more.", "A Bader charge is not an oxidation state: in a salt it's usually smaller, and in an alloy it also counts how the atoms share the space.", "Our own script averages the atoms' charges, and gives any maximum of the density on a bond between two like atoms of a non-metal or metalloid to those atoms.", "Electrons between the atoms, as in an electride, count as an atom's unless the density has a maximum there.", "The values leave out spin–orbit coupling."], "structure": {"cell": {"a": 3.967, "c": 16.057}, "sites": [["Ta", "1a", 0, 0, 0], ["Pd", "1c", 0.5, 0.5, 0], ["Pd", "1d", 0.5, 0.5, 0.5], ["Pd", "2h", 0.5, 0.5, 0.2446], ["Pd", "4i", 0, 0.5, 0.1173], ["Pd", "4i", 0, 0.5, 0.3734], ["In", "1b", 0, 0, 0.5], ["In", "2g", 0, 0, 0.2506]], "relaxed_in": "r²SCAN", "starting_structure": "a calculated one from the Alexandria database"}, "values": {"mean_charges_e": {"Ta": 1.65, "Pd": -0.34, "In": 0.83}, "charges_of_unlike_sites_e": {"Pd1": -0.44, "Pd2": -0.3, "Pd3": -0.32, "Pd4": -0.4, "Pd5": -0.29}, "mean_basin_volumes_Å3": {"Ta": 12.8, "Pd": 16.3, "In": 14.8}}, "ground_state": {"method": "r²SCAN", "program": "our DFT code", "energy_above_hull_meV_per_atom": 7, "magnetic_order": "none"}, "run_times": {"this_property": ["Our DFT code, r²SCAN single point with Bader charges (16 atoms, 864 k-points): 25 s on 16 vCPUs (AMD EPYC)."]}}